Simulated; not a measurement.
{"formula": "Na2TlSbCl6", "space_group": "R3", "property": "relaxed structure and formation energy", "method": {"name": "r²SCAN+rVV10", "program": "our DFT code"}, "notes": ["A learned potential took the relaxation's first steps, and DFT finished it. No distortion of lower symmetry was looked for, except any that an order of spins or orbitals brings, so the crystal may be unstable against one.", "The values with spin–orbit coupling rest on a further run, with no atom moved. All the others leave it out. In our tests on six compounds, our DFT code and VASP differed by 0.01 eV per atom on average in the coupling's effect on the formation energy.", "The hull is built from a list of measured and predicted phases of these elements, in the same method. Most of those were relaxed by a learned potential and then loosely by DFT, which in a few left the potential's cell as it was.", "Without spin–orbit coupling, which lowers free atoms of Tl, Pb, Bi and Po, the cohesive energy is too high.", "A label such as Na1 counts that element's sites, in the structure's order.", "The formation energy is relative to bcc Na, hcp Tl, rhombohedral Sb and Cl₂ molecules.", "Our list of phases has no other structure of this formula, so none was compared.", "Without spin–orbit coupling, the gap in r²SCAN+rVV10 of a halide of Tl or Pb is typically about 10% too narrow.", "With spin–orbit coupling a gap in r²SCAN+rVV10 is usually too narrow, so it needn't be nearer the real one than the gap without."], "structure": {"cell": {"a": 7.143, "c": 18.9}, "sites": [["Na", "3a", 0, 0, 0], ["Na", "3a", 0, 0, 0.4785], ["Tl", "3a", 0, 0, 0.1998], ["Sb", "3a", 0, 0, 0.6767], ["Cl", "9b", 0.0104, 0.3426, 0.7476], ["Cl", "9b", 0.0278, 0.6027, 0.2552]], "relaxed_in": "r²SCAN+rVV10", "before_relaxation": {"source": "a calculated one from the Alexandria database", "space_group": "R3", "cell": {"a": 7.278, "c": 19.666}, "sites": [["Na", "3a", 0, 0, 0], ["Na", "3a", 0, 0, 0.4797], ["Tl", "3a", 0, 0, 0.1943], ["Sb", "3a", 0, 0, 0.6783], ["Cl", "9b", 0.0109, 0.3342, 0.7485], ["Cl", "9b", 0.0345, 0.6205, 0.26]]}}, "values": {"formation_energy_eV_per_atom": -1.511, "energy_above_hull_meV_per_atom": 40, "cohesive_energy_eV_per_atom": 3.04, "band_gap_eV": 3.55, "gap_is_direct": false, "least_direct_gap_eV": 3.64, "density_g_per_cm3": 3.49, "volume_Å3_per_atom": 27.84, "magnetic_order": "none", "formation_energy_with_spin_orbit_eV_per_atom": -1.489, "band_gap_with_spin_orbit_eV": 3.19, "least_direct_gap_with_spin_orbit_eV": 3.21, "dimensions_of_bonding": 3, "is_polar": true, "nearest_neighbours_Å": {"Sb–Cl": 2.6, "Na–Cl": 2.71, "Tl–Cl": 3.12}, "neighbours": {"Na1": "6 Cl (3 at 2.75 and 3 at 2.77 Å) [NaCl₆ octahedron, angles 79 to 96°]", "Na2": "6 Cl (3 at 2.71 and 3 at 2.88 Å) [NaCl₆ octahedron, angles 74 to 102°]", "Tl": "6 Cl (3 at 3.12 and 3 at 3.22 Å) [TlCl₆ octahedron, angles 77 to 109°]", "Sb": "6 Cl (3 at 2.60 and 3 at 2.76 Å) [SbCl₆ octahedron, angles 82 to 98°]", "Cl1": "2 Na at 2.71 and 2.77 Å, 1 Sb at 2.76 Å and 1 Tl at 3.22 Å", "Cl2": "1 Sb at 2.60 Å, 2 Na at 2.75 and 2.88 Å and 1 Tl at 3.12 Å"}, "shortest_distances_of_other_pairs_Å": {"Na–Sb": 3.75, "Na–Tl": 3.78}, "lowest_mixture_of_other_formulas": [{"formula": "NaCl", "space_group": "Fm-3m", "share_of_atoms": 0.4, "formation_energy_eV_per_atom": -2.147, "structure_is_from": "the Materials Project"}, {"formula": "Tl2SbCl5", "space_group": "P2_1/c", "share_of_atoms": 0.4, "formation_energy_eV_per_atom": -1.181, "structure_is_by_analogy": true}, {"formula": "SbCl3", "space_group": "Pnma", "share_of_atoms": 0.2, "formation_energy_eV_per_atom": -1.099, "structure_is_from": "the Materials Project"}], "energy_above_that_mixture_meV_per_atom": 40}, "notes_on_the_results": {"notes": ["Through its 6 Cl, Na1 shares a face with 1 Tl, edges with 3 Sb, and corners with 6 Na (Na–Cl–Na 129 to 150°) and 3 Tl. Through its 6 Cl, Na2 shares a face with 1 Sb, edges with 3 Tl, and corners with 6 Na (Na–Cl–Na 129 to 150°) and 3 Sb. Through its 6 Cl, Tl shares a face with 1 Na, edges with 3 Na, and corners with 3 Na and 6 Sb. Through its 6 Cl, Sb shares a face with 1 Na, edges with 3 Na, and corners with 3 Na and 6 Tl.", "No moments survive from a start with parallel spins.", "The band gap is indirect, from Γ to a point near k = (0.05, 0.33, 0.52). The least direct gap lies at a point near k = (0.06, 0, 0.06). Here k is in the reciprocal axes of the conventional cell."], "on_the_method": {"known_error": "On compounds with a large volume per atom in our tests, it missed measured formation enthalpies by 0.06 eV per atom and volumes by 1.7% on average. Its competing phases and elements may have used any of our builds. Put on one zero, their energies agreed within 0.13 meV per atom in nine of ten, but about one magnetic run in fifty ended in another state."}}, "run_times": {"relaxation_and_ground_state": ["The learned potential PET-MAD, first guess at the structure, which DFT may not use (10 atoms): 11 s on 4 vCPUs (AMD EPYC).", "Our DFT code, r²SCAN+rVV10 single point, 2 runs (10 atoms): 5 s (3×3×3 k-mesh) and 9 s (50 k-points, spin-polarised) on 4 vCPUs.", "Our DFT code, r²SCAN+rVV10 relaxation, 2 runs (10 atoms): 7 s (162 k-points, 2 steps) and 9 s (50 k-points, 10 steps) on 16 vCPUs (Intel Xeon).", "Our DFT code, r²SCAN+rVV10 single point with band energies, 3 runs (10 atoms, 50 k-points): from 10 s (bands at 41 k-points) to 13 s (bands at 18 k-points) on 4 vCPUs, summing to 33 s.", "Our DFT code, r²SCAN+rVV10+SOC single point with band energies, 2 runs (10 atoms, 3×3×3 k-mesh): 9 s (with a search for the band edges over many further k-points) and 16 s (bands at 11 k-points) on 16 vCPUs.", "Together these used 15 vCPU-minutes."]}}